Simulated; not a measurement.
{"formula": "Li2TlF5", "space_group": "Cmcm", "property": "effective masses", "method": {"name": "r²SCAN without spin–orbit coupling or phonons, as the bare bands' conductivity masses, averaged over each edge's carriers at 300 K", "program": "The DFT code and BoltzTraP2 26.3.1", "known_error": "We have no test on bands as narrow as its holes', whose masses depend strongly on the functional, and whose real carriers often hop as small polarons, while in our tests the electrons' masses of 12 semiconductors were 8% off HSE06's."}, "notes": ["A carrier's mass is the harmonic mean over directions.", "The distance to the next band is the least at one k-point, among the states within 0.1 eV of the edge.", "Values are capped at 50 mₑ. A heavier mass is only rough, and the interpolation's noise can make it far too light.", "Coordinates of k are in the reciprocal axes of the conventional cell.", "The remaining notes are on the crystal's structure and ground state.", "The gap of a halide in r²SCAN is typically 25 to 35% too narrow, by our tests."], "values": {"electron_mass_mₑ": 0.84, "electron_masses_by_direction_mₑ": {"along a": 0.75, "along c": 0.76, "along b": 1.1}, "electron_density_of_states_mass_mₑ": 0.83, "effective_density_of_conduction_states_at_300_K_per_cm3": 1.9e+19, "conduction_bottom_at": "Γ", "distance_to_the_next_conduction_band_eV": 0.58, "hole_mass_mₑ": 3.0, "hole_masses_by_direction_mₑ": {"along c": 1.0, "along a": "over 50", "along b": "over 50"}, "hole_density_of_states_mass_mₑ": 15, "effective_density_of_valence_states_at_300_K_per_cm3": 1.4e+21, "valence_top_at": "zone-boundary point k = (0.5, 0.5, 0)", "distance_to_the_next_valence_band_eV": 0.21}, "structure": {"cell": {"a": 4.079, "b": 10, "c": 10.49}, "sites": [["Li", "8f", 0, 0.1344, 0.0499], ["Tl", "4c", 0, 0.8012, 0.25], ["F", "4c", 0, 0.218, 0.25], ["F", "8f", 0, 0.0435, 0.6129], ["F", "8f", 0, 0.3094, 0.5718]], "relaxed_in": "r²SCAN", "starting_structure": "a calculated one from the Alexandria database"}, "ground_state": {"method": "r²SCAN", "program": "dft", "energy_above_hull_meV_per_atom": 82, "magnetic_order": "none"}, "notes_on_the_results": {"notes": ["Holes, whose edge lies at the zone-boundary point k = (0.5, 0.5, 0): 1.02 mₑ along c, 120 along a and 160 along b, with a harmonic mean of 3.02. Their density-of-states mass, with all bands and valleys, is 14.5 mₑ. At the edge's own wavevector, the next band lies 0.47 eV lower. Among the states within 0.1 eV of the edge, that vertical distance falls to about 0.21 eV."]}, "run_times": {"this_property": ["r²SCAN single point with band energies, 2 runs (16 atoms, 48 k-points): 7 s (bands at 1 k-point) and 16 s (bands at 56 k-points) on 4 vCPUs (Intel Xeon).", "r²SCAN single point with band energies, 4 runs (16 atoms, 48 k-points): from 14 s (bands at 285 k-points) to 18 s (bands at 248 k-points) on 16 vCPUs (Intel Xeon), summing to 62 s.", "BoltzTraP2, band interpolation and Boltzmann transport (16 atoms, 6 bands, 549 irreducible k-points): 7 s on 4 vCPUs (AMD EPYC).", "Together these used 19 vCPU-minutes."]}}